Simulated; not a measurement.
{"formula": "Ca3Pt4Ga4", "space_group": "I-43m", "property": "orbital make-up of the electronic states", "method": {"name": "r²SCAN, with Löwdin's projections of the states", "program": "our DFT code", "known_error": "In our tests on 61 crystals, our DFT code and VASP agreed within 0.05 eV on a centre and 1 point on a share nine times in ten, but another choice of orbitals often changes a share by 10 to 60% of itself, and typically moves a centre by 0.1 eV, or by 0.3 for an early metal's d and 0.7 for a metal's p."}, "notes": ["Our DFT code projects the states on free atoms' orbitals, made orthogonal by Löwdin's method, and our own script averages over energy, so counts and shares are approximate.", "A shell's centre is the mean energy of the middle 80% of its filled states, over all its element's atoms, and its marks are the means around their 10% and 90% points. Its count includes its share of the bonds, so a formally empty shell has one too.", "Energies are from the Fermi level, and states are counted down to −12 eV, or −17 for Ga 4s and Ga 4p. A shell may have gaps between its marks, so its centre is a mean and needn't be a level. Weight in a distant band can pull a mark far out, and the centre too.", "Densities of states are of both spins, and are converged to about 5%, except beside narrow peaks and in dips. Those at the Fermi level are averaged over about 0.1 eV, so beside a steep edge they take in its tail.", "The rest of the states lies in shells that aren't named, such as most elements' outer s, or in no orbital, as between the atoms. Most metals' empty p shells aren't projected on, so their neighbours' counts and shares take in part of that weight.", "The empty d shell of Ca is projected on for the shares, and not for the counts.", "The d shell of Ca is wide enough to take in part of the neighbours' states, so its weight at the Fermi level can be too high.", "These states are calculated without spin–orbit coupling, which would split Pt 5d."], "values": {"filled_shells": {"Pt 5d": {"electrons_per_atom": 9.1, "centre_eV": -3.62, "lower_mark_eV": -5.5, "upper_mark_eV": -2.1}, "Ga 4s": {"electrons_per_atom": 1.4, "centre_eV": -6.67, "lower_mark_eV": -8.7, "upper_mark_eV": -1.7}, "Ga 4p": {"electrons_per_atom": 2.5, "centre_eV": -2.99, "lower_mark_eV": -5.8, "upper_mark_eV": -0.5}}, "states_at_the_fermi_level_per_eV_per_atom": 0.27, "mean_states_per_eV_per_atom_in_ranges_from_the_fermi_level": {"−1.5 to 0 eV": 0.43, "−0.3 to 0 eV": 0.33, "0 to 0.3 eV": 0.25, "0 to 1.5 eV": 0.38}, "shares_at_the_fermi_level_percent": {"Ga 4p": 37, "Ca 3d": 21, "Pt 5d": 19, "Ga 4s": 8, "the rest": 15}, "states_at_the_fermi_level_per_eV_per_atom_of_its_element": {"Ca 3d": 0.21, "Pt 5d": 0.14, "Ga 4s": 0.057, "Ga 4p": 0.28}}, "structure": {"cell": {"a": 7.699}, "sites": [["Ca", "6b", 0, 0.5, 0.5], ["Pt", "8c", 0.1367, 0.1367, 0.1367], ["Ga", "8c", 0.3141, 0.3141, 0.3141]], "relaxed_in": "r²SCAN", "starting_structure": "a calculated one from the Alexandria database"}, "ground_state": {"method": "r²SCAN", "program": "our DFT code", "energy_above_hull_meV_per_atom": 50, "magnetic_order": "none"}, "notes_on_the_results": {"notes": ["Within 1.5 eV of the Fermi level the density of states, per eV and atom and averaged over about 0.1 eV, is highest (0.65) at −1.20 eV. It stays above half of that from −1.58 to −1.07 eV, which reaches beyond those 1.5 eV. Within 1.5 eV of the Fermi level it is lowest (0.25) at +0.15 eV."]}, "run_times": {"this_property": ["Our DFT code, r²SCAN single point with density of states, 2 runs (11 atoms, 7×7×7 k-mesh, 12×12×12 k-mesh for the density of states): 19 to 20 s each on 16 vCPUs (AMD EPYC).", "Of these, the runs added for the analysis of the shells (methods run: r²SCAN) used 5.1 vCPU-minutes.", "Of these, the runs added for the analysis of the Fermi level (methods run: r²SCAN) used 5.3 vCPU-minutes.", "A calculation may also rest on runs that weren't added for it."]}}